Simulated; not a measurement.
{"formula": "ZnS", "space_group": "P6_3mc", "property": "core-level binding energy in X-ray photoemission", "of": {"line": "Zn 2p3/2"}, "method": {"name": "HSE06 without the valence electrons' spin–orbit coupling, with a core electron taken out of one atom in a supercell of 48 atoms, and the valence electrons relaxed (ΔSCF)", "program": "dft", "known_error": "In our tests without moments, this calculation in HSE06 put 15 measured lines of elements past Ti too low by 0.4 to 2.8 eV, so only differences between one element's crystals should be set against measurements."}, "notes": ["The hole leaves the supercell charged. The DFT code adds 0.39 eV for its periodic images, with the electrons' permittivity of 5.4 that it gives in r²SCAN.", "Counted from the valence band's top, an energy tells as much of that top as of the atom's charge, and a spectrum that is counted from the Fermi level would lie higher.", "The energies are the calculation's own, with no measured line to set their scale. In the supercell, the DFT code's search for a lower state of the electrons was off. Satellites, vibrations and surfaces are left out.", "The remaining notes are on the crystal's structure and ground state.", "The gap in r²SCAN is typically 20 to 30% too narrow, by our tests."], "structure": {"cell": {"a": 3.806, "c": 6.245}, "sites": [["Zn", "2b", "1/3", "2/3", 0], ["S", "2b", "1/3", "2/3", 0.3743]], "relaxed_in": "r²SCAN", "starting_structure": "a measured one from the Crystallography Open Database"}, "values": {"binding_energy_from_the_valence_band_top_eV": 1017.87, "counted_from": "the valence band's top"}, "ground_state": {"method": "r²SCAN", "program": "dft", "energy_above_hull_meV_per_atom": 0, "magnetic_order": "none"}, "notes_on_the_results": {"notes": ["The same calculation in plain r²SCAN gives 1023.62 eV. Part of that difference is the core's own, and alike in all of the element's crystals."]}, "run_times": {"this_property": ["HSE06 single point (4 atoms, 144 k-points): 8 s on 16 vCPUs (AMD EPYC).", "r²SCAN DFPT permittivity and Born charges with their ground state (4 atoms, 320 k-points, further k-points of its own for the field's response): 13 s on 4 vCPUs (AMD EPYC).", "pydefect, image-charge correction: 2 s on 4 vCPUs (AMD EPYC).", "HSE06 ΔSCF core-level binding energy from a ground state and a spin-polarised core-hole run (48 atoms, 9 k-points): 19 min on 32 vCPUs (AMD EPYC).", "r²SCAN single point (4 atoms, 108 k-points): 7 s on 4 vCPUs (AMD EPYC).", "r²SCAN ΔSCF core-level binding energy from a ground state and a spin-polarised core-hole run (48 atoms, 9 k-points): 87 s on 16 vCPUs (AMD EPYC).", "Together these used 10 vCPU-hours."]}}